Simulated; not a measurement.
{"formula": "TiS3", "space_group": "P2_1/m", "property": "lattice thermal conductivity", "of": {"temperature_K": 600}, "method": {"name": "the phonons' Boltzmann equation with three-phonon, four-phonon and isotope scattering, and wave-like tunnelling between branches, on forces from r²SCAN+rVV10", "program": "The DFT code, phono3py 4.13 and FourPhonon 1.3, with our own scripts for the force constants", "known_error": "In our test of r²SCAN+rVV10 near 300 K on 14 crystals of layers or chains, and none of molecules, it was typically a factor of 1.4 from the measured value, and mostly too high."}, "notes": ["The conductivity is a mean over directions, for the perfect lattice as it is at 0 K, whether or not that survives to this temperature.", "The force constants were fitted to the forces in 178 randomly displaced supercells, with Born charges found by perturbation theory with r²SCAN.", "Across weak bonds the value is the least sure: in three layered crystals, other random supercells moved it by 11 to 24%, and the ratio of the best direction to the worst by up to 37%.", "The strongest bonds set the cubic forces' share, which says little of a loosely held atom.", "The carriers' medians are weighted by the heat that each mode carries, and that of the free path needn't be the product of the other two. These medians follow whichever modes still carry the heat, so more scattering can raise them.", "The carriers' speed along a direction is only its part that way, and the figures that name no direction are of the mean.", "Branches are counted from the lowest at each wavevector.", "The phonons' mesh has 1,309 wavevectors, and a listed mode's share of the heat is that of all its equivalent wavevectors together. The modes nearest Γ also stand for the longer waves that the mesh misses, so their shares, and those of the lowest frequencies, depend on the mesh. The four-phonon rates are sampled at random, so the lifetime and share of a mode that is scattered mostly that way can be far off.", "Tunnelling between branches is in the conductivity, and is left out of the shares of the heat and of the medians. Tunnelling isn't calculated again for any figure in grains, with one isotope or without four-phonon scattering.", "The grains' walls are taken to scatter every phonon.", "Wavevectors q are in the reciprocal axes of the conventional cell."], "caution": "Some of these results are doubtful; see the notes after them.", "values": {"conductivity_W_per_m_K": 3.9, "conductivity_by_axis_W_per_m_K": {"a": 3.5, "b": 7.3, "c": 0.94}, "principal_conductivities_W_per_m_K": [0.9, 3.5, 7.3], "isotopically_pure_conductivity_W_per_m_K": 3.9, "conductivity_in_100_nm_grains_W_per_m_K": 3.1, "lattice_thermal_diffusivity_mm2_per_s": 1.8, "isochoric_heat_capacity_MJ_per_m3_K": 2.15, "heat_carriers": {"median_free_path_nm": 15, "median_speed_km_per_s": 3.2, "median_lifetime_ps": 4.6, "percent_of_heat_capacity_that_carries_half_the_heat": 1.6}, "heat_carriers_along_the_best_direction": {"median_speed_km_per_s": 3.1, "median_lifetime_ps": 3.6, "percent_of_heat_capacity_that_carries_half_the_heat": 1.2}, "heat_carriers_along_the_worst_direction": {"median_speed_km_per_s": 2.3, "median_lifetime_ps": 23, "percent_of_heat_capacity_that_carries_half_the_heat": 0.05}, "frequency_below_which_heat_is_carried_cm-1": {"50%": 67, "90%": 164}, "percent_of_heat_by_frequency_cm-1": {"0 to 25": 12, "25 to 50": 20, "50 to 75": 23, "75 to 100": 13, "100 to 125": 10, "125 to 150": 8, "150 to 175": 5, "175 to 200": 3, "200 to 225": 1, "over 225": 4}, "percent_of_heat_by_branch": {"1": 28, "2": 25, "3": 25, "4": 2, "5": 2, "6": 4, "7 to 24": 13}, "modes_that_carry_the_most_heat": [{"branch": 3, "at": "q = (0, 1/17, 1/7)", "equivalent_wavevectors": 4, "frequency_cm-1": 46, "speed_km_per_s": 6.8, "lifetime_ps": 14, "percent_of_heat": 2.3}, {"branch": 3, "at": "q = (1/11, 1/17, 0)", "equivalent_wavevectors": 4, "frequency_cm-1": 51, "speed_km_per_s": 6.2, "lifetime_ps": 14, "percent_of_heat": 2.1}, {"branch": 3, "at": "q = (0, 1/17, 0)", "equivalent_wavevectors": 2, "frequency_cm-1": 43, "speed_km_per_s": 7.3, "lifetime_ps": 18, "percent_of_heat": 2.1}, {"branch": 1, "at": "q = (0, 1/17, 1/7)", "equivalent_wavevectors": 4, "frequency_cm-1": 21, "speed_km_per_s": 3.2, "lifetime_ps": 54, "percent_of_heat": 2.0}, {"branch": 2, "at": "q = (0, 1/17, 0)", "equivalent_wavevectors": 2, "frequency_cm-1": 19, "speed_km_per_s": 3.4, "lifetime_ps": 78, "percent_of_heat": 2.0}, {"branch": 3, "at": "q = (1/11, 1/17, −1/7)", "equivalent_wavevectors": 4, "frequency_cm-1": 52, "speed_km_per_s": 6.1, "lifetime_ps": 13, "percent_of_heat": 1.7}, {"branch": 2, "at": "q = (1/11, 0, 0)", "equivalent_wavevectors": 2, "frequency_cm-1": 20, "speed_km_per_s": 3.1, "lifetime_ps": 63, "percent_of_heat": 1.5}, {"branch": 3, "at": "q = (0, 0, 1/7)", "equivalent_wavevectors": 2, "frequency_cm-1": 23, "speed_km_per_s": 4.0, "lifetime_ps": 43, "percent_of_heat": 1.4}], "heat_capacity_weighted_anharmonic_linewidth_percent_of_frequency": 5.9, "cubic_forces_at_classical_thermal_displacements_percent_of_harmonic": 24, "four_phonon_percent_of_heat_carrying_phonons_scattering": 17, "tunnelling_percent_of_conductivity": 7}, "structure": {"cell": {"a": 4.996, "b": 3.402, "c": 8.818, "beta": 97.44}, "sites": [["Ti", "2e", 0.2155, 0.25, 0.3476], ["S", "2e", 0.0293, 0.25, 0.822], ["S", "2e", 0.6227, 0.25, 0.8254], ["S", "2e", 0.7381, 0.25, 0.4498]], "relaxed_in": "r²SCAN+rVV10", "starting_structure": "a measured one from the Crystallography Open Database"}, "ground_state": {"method": "r²SCAN+rVV10", "program": "dft", "energy_above_hull_meV_per_atom": 0, "magnetic_order": "none"}, "notes_on_the_results": {"notes": ["The direction of the lowest principal value lies 1° from the normal to a and b.", "The conductivity would be 29% higher without four-phonon scattering, and 3% lower in the relaxation-time approximation.", "Our own correction for the longest sound waves, which phono3py's mesh samples poorly, gives 9% of the conductivity.", "At 600 K its phonons are strongly damped. Heat then also shifts their frequencies, which is left out, and can change the value by a third or more.", "A separate calculation of its harmonic spectrum, by frozen waves, found no imaginary mode at its own wavevectors.", "The remaining notes are on the crystal's structure and ground state.", "Learned potentials relaxed some other structures of this formula and put them higher, and DFT didn't calculate them, so one may still be lower.", "In r²SCAN+rVV10, a gap as narrow as this crystal's is often half the real one, or less."]}, "run_times": {"this_property": ["Drawing of randomly displaced supercells: 1 s on 4 vCPUs (Intel Xeon).", "r²SCAN+rVV10 single point, 120 runs: from 11 s (24 atoms, 20 k-points) to 63 s (40 atoms, 2×2×2 k-mesh) on 16 vCPUs, summing to 45 min.", "r²SCAN+rVV10 single point, 62 runs: from 23 s (24 atoms, 12 k-points) to 1.7 min (32 atoms, 9 k-points) on 4 vCPUs, summing to 50 min.", "r²SCAN DFPT permittivity and Born charges with their ground state (8 atoms, 288 k-points, 1,152-point k-mesh for the field's response in a reduced basis): 3.0 min on 16 vCPUs (Intel Xeon).", "phono3py and FourPhonon, phonon Boltzmann transport with three-phonon scattering and randomly sampled four-phonon processes, after a fit of force constants to given forces (8 atoms, 1,309 three-phonon q-points): 6.5 min on 16 vCPUs (AMD EPYC).", "Together these used 18 vCPU-hours."]}}